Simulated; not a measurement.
{"formula": "NaLiPb2Cl6", "space_group": "R3", "property": "electric field gradients and quadrupole couplings", "method": {"name": "r²SCAN+rVV10", "program": "dft", "known_error": "In our tests on 74 crystals, 83 quadrupole couplings of various elements lay typically 10% from the measured ones, and within 25% four times in five, though small ones can be far off."}, "notes": ["The gradients are for atoms at rest. Vzz is the tensor's principal value of largest size. A coupling is the size of eQVzz/h, for the isotope's tabulated quadrupole moment Q (Stone, IAEA, INDC(NDS)-0833, 2021). A site's number counts its element's sites in the structure's order.", "Spin–orbit coupling is left out, which can move the gradients at and beside Pb. In our tests it moved some heavy elements' by next to nothing, and Bi's in Bi₂Se₃ by over half.", "We haven't compared a gradient at Pb1 and Pb2 with measurement, so the known error doesn't cover it.", "The remaining notes are on the crystal's structure and ground state.", "Without spin–orbit coupling, the gap in r²SCAN+rVV10 of a halide of Tl or Pb is typically about 10% too narrow.", "With spin–orbit coupling a gap in r²SCAN+rVV10 is usually too narrow, so it needn't be nearer the real one than the gap without."], "structure": {"cell": {"a": 7.042, "c": 17.984}, "sites": [["Na", "3a", 0, 0, 0], ["Li", "3a", 0, 0, 0.4989], ["Pb", "3a", 0, 0, 0.2933], ["Pb", "3a", 0, 0, 0.795], ["Cl", "9b", 0.0612, 0.3373, 0.5685], ["Cl", "9b", 0.0694, 0.7083, 0.0722]], "relaxed_in": "r²SCAN+rVV10", "starting_structure": "a calculated one from the Alexandria database"}, "values": {"sites": {"Na": {"Vzz_1e21_V_per_m2": 0.23, "asymmetry": 0.0, "isotope": "23Na", "quadrupole_coupling_size_MHz": 0.574, "highest_NQR_line_MHz": 0.287}, "Li": {"Vzz_1e21_V_per_m2": 0.019, "asymmetry": 0.0, "isotope": "7Li", "quadrupole_coupling_size_MHz": 0.019, "highest_NQR_line_MHz": 0.009}, "Pb1": {"Vzz_1e21_V_per_m2": -1.73, "asymmetry": 0.0}, "Pb2": {"Vzz_1e21_V_per_m2": 1.89, "asymmetry": 0.0}, "Cl1": {"Vzz_1e21_V_per_m2": 4.89, "asymmetry": 0.79, "Vzz_axis": "at 89° to its shortest bond (to Li)", "isotope": "35Cl", "quadrupole_coupling_size_MHz": 9.67, "highest_NQR_line_MHz": 5.31}, "Cl2": {"Vzz_1e21_V_per_m2": 5.64, "asymmetry": 0.29, "Vzz_axis": "at 84° to its shortest bond (to Li)", "isotope": "35Cl", "quadrupole_coupling_size_MHz": 11.1, "highest_NQR_line_MHz": 5.65}}}, "ground_state": {"method": "r²SCAN+rVV10", "program": "dft", "energy_above_hull_meV_per_atom": 44, "magnetic_order": "none"}, "notes_on_the_results": {"notes": ["By Löwdin's projections, Cl1's p orbital along the axis of Vzz holds 1.77 electrons, and the two across it 1.90 each on average; Cl2's p orbital along the axis of Vzz holds 1.76 electrons, and the two across it 1.90 each on average. These counts move charge from anions to cations, so they compare only between sites with like neighbours, and to about 0.03 electron. In our tests an imbalance of under 0.2 electron followed the gradient poorly."]}, "run_times": {"this_property": ["r²SCAN+rVV10 single point with electric field gradients (10 atoms, 162 k-points): 32 s on 4 vCPUs (Intel Xeon).", "r²SCAN+rVV10 single point (10 atoms, 162 k-points): 28 s on 4 vCPUs (Intel Xeon).", "Together these used 4.0 vCPU-minutes."]}}